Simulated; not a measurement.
{"formula": "Ca2Ag2Ga3", "space_group": "C2/m", "property": "Bader charges", "method": {"name": "r²SCAN, with Bader's analysis of the density", "program": "our DFT code", "known_error": "In our tests on over 100 crystals, our DFT code's and VASP's mean charges of an element differed by 0.01 e in the median, and by about 0.3 e at most, in perchlorates, where our DFT code's match a calculation with all the electrons."}, "notes": ["Sites are numbered by element in the order of the structure's list, and are given only where an element's atoms differ by 0.05 e or more.", "A Bader charge is not an oxidation state: in a salt it's usually smaller, and in an alloy it also counts how the atoms share the space.", "Our own script averages the atoms' charges, and gives any maximum of the density on a bond between two like atoms of a non-metal or metalloid to those atoms.", "Electrons between the atoms, as in an electride, count as an atom's unless the density has a maximum there."], "values": {"mean_charges_e": {"Ca": 1.36, "Ag": -0.76, "Ga": -0.4}, "charges_of_unlike_sites_e": {"Ga1": -0.51, "Ga2": -0.34}, "mean_basin_volumes_Å3": {"Ca": 14.7, "Ag": 25.1, "Ga": 22.4}}, "structure": {"cell": {"a": 10.584, "b": 4.519, "c": 6.8, "beta": 115.45}, "sites": [["Ca", "4i", 0.3435, 0, 0.2325], ["Ag", "4i", 0.3663, 0, 0.7636], ["Ga", "2a", 0, 0, 0], ["Ga", "4i", 0.0963, 0, 0.427]], "relaxed_in": "r²SCAN", "starting_structure": "a calculated one from the Alexandria database"}, "ground_state": {"method": "r²SCAN", "program": "our DFT code", "energy_above_hull_meV_per_atom": 92, "magnetic_order": "none"}, "run_times": {"this_property": ["Our DFT code, r²SCAN single point with Bader charges (7 atoms, 672 k-points): 10 s on 16 vCPUs (AMD EPYC)."]}}